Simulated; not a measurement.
{"formula": "CrIr3", "space_group": "P6_3/mmc", "property": "Mössbauer parameters", "of": {"nucleus": "193Ir"}, "method": {"name": "r²SCAN", "program": "dft", "known_error": "These runs use the DFT code's usual PAW data, as the ground state did."}, "notes": ["The hyperfine field rests on the calculated magnetic order, leaves out its orbital and dipolar parts, which can be as large, and isn't given as a value. It has hardly been tested at this nucleus, and may be several times off.", "Spin–orbit coupling is left out, which can move the gradients at and beside Ir. In our tests it moved some heavy elements' by next to nothing, and Bi's in Bi₂Se₃ by over half.", "The gradients are those of the magnetic state, whose order, uneven filling of the orbitals or slight distortion can give a site a gradient or an asymmetry that the structure's symmetry forbids.", "Where the asymmetry is near 1, the signs and Vzz's axis say little.", "The remaining notes are on the crystal's structure and ground state.", "r²SCAN puts the magnetic metals Cr, Fe and Co too low in energy beside many of their compounds, so one that has been made can seem unstable, most of all where that element is among its competing phases.", "r²SCAN can give a metal moments that are too large, or that the real one lacks, and can choose the wrong order."], "values": {"sites": {"Ir": {"isomer_shift_mm_per_s": 0.64, "quadrupole_splitting_mm_per_s": 0.84, "Vzz_1e21_V_per_m2": 4.77, "asymmetry": 0.93, "Vzz_axis": "at right angles to c (towards a neighbouring Cr)", "contact_hyperfine_field_T": null}}}, "structure": {"cell": {"a": 5.412, "c": 4.315}, "sites": [["Cr", "2c", "1/3", "2/3", 0.25], ["Ir", "6h", 0.8321, 0.6642, 0.25]], "relaxed_in": "r²SCAN", "starting_structure": "a calculated one from the Open Quantum Materials Database"}, "ground_state": {"method": "r²SCAN", "program": "dft", "energy_above_hull_meV_per_atom": 41, "magnetic_order": "ferromagnetic"}, "notes_on_the_results": {"notes": ["The parameters are for atoms at rest. Velocities are for the γ ray of 73 keV. The splitting has the sign of eQVzz, for the ground level's tabulated quadrupole moment Q of +751 mb (Stone, IAEA, INDC(NDS)-0833, 2021).", "At Ir the calculation gives a contact hyperfine field of −52.6 T, counted as positive along the crystal's net spin moment.", "By Löwdin's projections in the DFT code, Ir's d orbitals hold 7.85 electrons, and dxy + dx²−y² − (dxz + dyz)/2 − dz² is −0.03, with z along the axis of Vzz. These counts move charge from anions to cations, so they compare only between sites with like neighbours, and to about 0.03 electron. A positive imbalance makes Vzz more positive, but uneven p orbitals, which aren't counted, often outweigh it.", "The isomer shift is against Ir metal, from the density at the nucleus by a straight line that is fitted to the measured shifts of 7 sites. So few sites make the known error itself unsure, and five of them are complex ions, which we calculated in salts of our own choice.", "The remaining notes are on the crystal's structure and ground state.", "The crystal lies 41 meV per atom above another structure of this formula, one from the Materials Project in space group Pm-3m."]}, "run_times": {"this_property": ["r²SCAN single point with electric field gradients (8 atoms, 4,275 k-points, spin-polarised): 57 s on 16 vCPUs (Intel Xeon).", "r²SCAN single point with electric field gradients on a coarser k-mesh as a check (8 atoms, 2,160 k-points, spin-polarised): 64 s on 4 vCPUs (Intel Xeon).", "r²SCAN single point (8 atoms, 972 k-points, spin-polarised): 2.2 min on 4 vCPUs (Intel Xeon).", "Together these used 28 vCPU-minutes."]}}